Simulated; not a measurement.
{"formula": "RbSrNbS4", "space_group": "P2_1/m", "property": "orbital make-up of the electronic states", "method": {"name": "r²SCAN+rVV10, with Löwdin's projections of the states", "program": "our DFT code", "known_error": "In our tests on 61 crystals, our DFT code and VASP agreed within 0.05 eV on a centre and 1 point on a share nine times in ten, but another choice of orbitals often changes a share by 10 to 60% of itself, and typically moves a centre by 0.1 eV, or by 0.3 for an early metal's d and 0.7 for a metal's p."}, "notes": ["Our DFT code projects the states on free atoms' orbitals, made orthogonal by Löwdin's method, and our own script averages over energy, so counts and shares are approximate.", "A shell's centre is the mean energy of the middle 80% of its filled states, over all its element's atoms, and its marks are the means around their 10% and 90% points. Its count includes its share of the bonds, so a formally empty shell has one too.", "Energies are from the valence-band top, and states are counted down to −17 eV. A shell may have gaps between its marks, so its centre is a mean and needn't be a level. Weight in a distant band can pull a mark far out, and the centre too.", "The shares of the highest filled and the lowest empty state are means over any states that are degenerate with them. Those within 0.3 eV can differ, since a flatter band nearby can outweigh that state.", "The rest of the states lies in shells that aren't named, such as most elements' outer s, or in no orbital, as between the atoms. Most metals' empty p shells aren't projected on, so their neighbours' counts and shares take in part of that weight.", "The empty d shell of Sr is projected on for the shares, and not for the counts.", "The d shell of Sr is wide enough to take in part of the neighbours' states, so its weight in the filled states can be too high.", "These states are calculated without spin–orbit coupling, which would split Rb 4p.", "The remaining notes are on the crystal's structure and ground state.", "The gap in r²SCAN+rVV10 is typically 20 to 30% too narrow, by our tests."], "structure": {"cell": {"a": 6.971, "b": 6.867, "c": 8.994, "beta": 107.92}, "sites": [["Rb", "2e", 0.2214, 0.25, 0.4338], ["Sr", "2e", 0.2694, 0.25, 0.9483], ["Nb", "2e", 0.7127, 0.25, 0.8142], ["S", "2e", 0.9052, 0.25, 0.0684], ["S", "2e", 0.9108, 0.25, 0.6552], ["S", "4f", 0.502, 0.008, 0.2283]], "relaxed_in": "r²SCAN+rVV10", "starting_structure": "a calculated one from the Alexandria database"}, "values": {"filled_shells": {"Rb 4p": {"electrons_per_atom": 6.0, "centre_eV": -9.72, "lower_mark_eV": -9.8, "upper_mark_eV": -9.6}, "Nb 4d": {"electrons_per_atom": 3.9, "centre_eV": null, "lower_mark_eV": null, "upper_mark_eV": -1.6}, "S 3p": {"electrons_per_atom": 4.8, "centre_eV": -1.55, "lower_mark_eV": -2.7, "upper_mark_eV": -0.4}}, "shares_within_0.3_eV_of_the_valence_band_top_percent": {"S 3p": 95, "Sr 4d": 2, "Nb 4d": 1, "the rest": 2}, "shares_within_0.3_eV_of_the_conduction_band_bottom_percent": {"Nb 4d": 60, "S 3p": 22, "Sr 4d": 7, "the rest": 11}, "shares_of_the_highest_filled_state_percent": {"S 3p": 97, "Sr 4d": 1, "Nb 4d": 1, "the rest": 2}, "shares_of_the_lowest_empty_state_percent": {"Nb 4d": 63, "S 3p": 19, "Sr 4d": 6, "the rest": 12}}, "ground_state": {"method": "r²SCAN+rVV10", "program": "our DFT code", "energy_above_hull_meV_per_atom": 0, "magnetic_order": "none"}, "notes_on_the_results": {"notes": ["Part of Nb 4d lies far down, among the s bands, which pull its lower mark down to −8.1 eV, and can pull its centre too, which comes out at −2.56 eV, so neither is given as a value.", "The highest energy at which Rb 4p holds most of the states is −9.61 eV, and the next band begins 6.50 eV above that."]}, "run_times": {"this_property": ["Our DFT code, r²SCAN+rVV10 single point with density of states, 2 runs (14 atoms, 48 k-points, 504-point k-mesh for the density of states): 25 to 26 s each on 16 vCPUs (AMD EPYC).", "Of these, the runs added for the analysis of the shells (methods run: r²SCAN+rVV10) used 6.9 vCPU-minutes.", "Of these, the runs added for the analysis of the band edges (methods run: r²SCAN+rVV10) used 6.7 vCPU-minutes.", "A calculation may also rest on runs that weren't added for it."]}}